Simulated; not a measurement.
{"material": "amorphous SiO₂/largely crystalline HfO₂ with an oxide layer of 75% Li and 25% Dy", "family": "dipole layers between amorphous silica and largely crystalline hafnia", "design": {"dopant": "Li", "codopant": "Dy", "share": 25}, "added_cations_1e14_per_cm2": {"Dy": 1.81, "Li": 5.44}, "method": "Learned potentials made this structure. NEP89 quenched the two films, and PET-MAD relaxed them, and then, with every mass set to 25 u, melted the middle of the stack at 5000 K, held it at 3200 K for 4.5 ps, cooled it to 1400 K in 9 ps and then to 100 K, and relaxed it. r²SCAN in our DFT code at 500 eV (PAW, Γ point, dipole correction) then relaxed it for up to 12 steps, towards 0.12 eV/Å. Atoms tagged 0 stayed where the potentials put them, and those tagged 2 moved as one body. The undoped stacks' and crystalline oxides' values were calculated beforehand in our DFT code, with the same PAW files. A threshold shift is the vacuum step of a blank, which is the same stack with a layer of HfO₂, less this stack's. The learned potential is poor for open 4f shells, so it melted Y in place of Dy, and only the DFT relaxation tells the two apart. There Dy is trivalent, with its 4f electrons held in the core, so their levels are left out of the gap.", "check_against_measurements": "This method missed its check: for six elements, differences between mean shifts were 0.32 V off, where 0.25 was allowed and predicting no change gives 0.44. That supports a large change's direction, and not its size. The other quantities are unchecked. Measured with Dy alone, in other stacks: about −0.25 V from a 1 nm cap, of which an unknown share reached the interface (Van Elshocht et al., Journal of Vacuum Science and Technology B 27, 209, 2009). No measured shift was compared for Li.", "limits": "There is no silicon channel, gate metal or fixed charge, and the layer was put at the interface by hand. The potentials have no explicit long-range electrostatics. PET-MAD's energies favour large dipoles more than r²SCAN's do, so it probably exaggerates differences between layers. The slab's free faces can set its gap. The melt's height is fixed by an assumed volume for each oxide, which the added thickness mostly repeats.", "note": "This is one small glass. Its step scatters from glass to glass by 0.6 to 1.2 V, depending on the layer, so only the mean of many is a prediction. A state's shares are as our DFT code divides it among the atoms, and another division would give other shares.", "caution": "Some of these results are doubtful; see the notes after them.", "zero_of_the_shifts": "The blank only adds HfO₂ to HfO₂, which should shift nothing, yet its vacuum step lies 0.26 ± 0.05 V from that of the stack with no layer, for an unknown cause. So the zero of these shifts is unsure by about that much, and those from the blank were mostly more negative than the measured ones.", "threshold_shift_of_all_cells_V": {"mean": -0.707, "standard_error": 0.075, "cells": 128, "mean_from_the_stack_with_no_layer": -0.443}, "r2SCAN": {"vacuum_step_hafnia_less_silica_eV": -0.875, "slab_gap_eV": 3.915, "highest_filled_state_shares": {"O": 0.92, "Si": 0.0, "Hf": 0.03, "Li": 0.02, "Dy": 0.03}, "lowest_empty_state_shares": {"O": 0.54, "Si": 0.06, "Hf": 0.24, "Li": 0.12, "Dy": 0.05}, "threshold_shift_V": -0.717, "largest_force_left_eV_per_angstrom": 1.147, "dopants": {"Dy": {"effective_coordination_number": 5.11, "oxygen_bond_angstrom": 2.231, "share_of_its_oxygens_on_Si": 0.45, "share_of_its_oxygens_on_Hf": 0.73}, "Li": {"effective_coordination_number": 3.16, "oxygen_bond_angstrom": 1.926, "share_of_its_oxygens_on_Si": 0.22, "share_of_its_oxygens_on_Hf": 0.89}}, "Si_O_Si_bridges": 46, "oxygens_on_one_Si": 6, "O_O_bonds": 0}, "structure_from_the_learned_potentials": {"cell_angstrom": [10.5, 10.5, 28.0], "elements": "O O O Si O O Si O O Si Si Si O O Si Si O Si O Si O Si Si Si O O Si O Si O O O Si Si O O Si O O Si O O Si O O O O O O O O O O Si O Si Si O O Si O O O O O O O O Si O O O O O O O Hf Hf Hf Hf Hf Hf O Hf O Hf O O O O Hf O Hf O O O Hf O O Hf O O O O O O Hf Hf O O O O Hf Hf O O O O O O O O O O Hf O O O O O Hf Hf Hf Hf O Hf O Hf O O O O O Hf O Li Li O O Dy O Li Dy O Li Li Li O", "tags": "10010000100000111011110111110010001010000100001011110011000110000111010121122221211111121222112222112211111121212121211121222121221122221212122111111111111111", "positions_angstrom": [[10.157, 1.168, 14.055], [1.394, 6.51, 7.481], [8.62, 4.161, 5.224], [0.624, 6.073, 10.858], [8.257, 10.079, 8.764], [5.277, 7.773, 5.696], [3.845, 8.242, 6.264], [9.301, 0.424, 6.662], [4.882, 8.357, 10.186], [4.896, 7.31, 8.974], [1.675, 0.043, 8.85], [8.517, 4.153, 8.352], [9.757, 8.275, 7.395], [2.667, 0.768, 7.812], [8.353, 10.14, 10.448], [6.948, 2.19, 11.054], [5.705, 2.435, 12.068], [6.628, 7.547, 6.55], [4.528, 5.856, 9.611], [2.786, 0.054, 11.802], [4.048, 2.224, 9.955], [7.299, 8.843, 12.835], [4.367, 3.67, 6.267], [4.376, 8.545, 11.744], [9.699, 0.202, 11.314], [10.359, 4.594, 11.089], [8.694, 4.51, 11.234], [0.501, 6.767, 12.287], [2.022, 5.938, 6.099], [6.277, 7.185, 8.116], [7.989, 8.814, 11.339], [3.202, 4.806, 6.132], [3.911, 0.792, 6.802], [8.727, 9.536, 7.313], [6.513, 2.682, 9.568], [3.847, 7.892, 7.868], [10.278, 0.076, 12.848], [3.892, 2.138, 5.844], [4.679, 3.568, 7.856], [0.535, 7.675, 8.202], [0.061, 2.708, 6.393], [8.297, 2.949, 11.51], [7.195, 4.681, 5.894], [7.486, 8.92, 6.482], [1.434, 8.998, 8.446], [0.747, 5.16, 5.382], [7.766, 7.588, 13.774], [3.81, 9.864, 6.021], [0.082, 7.012, 9.646], [7.184, 0.624, 10.917], [5.726, 8.389, 12.7], [2.923, 1.822, 12.131], [7.202, 4.192, 7.432], [10.064, 4.243, 6.044], [8.06, 5.456, 12.32], [3.685, 5.624, 10.976], [5.148, 2.332, 8.784], [7.341, 6.294, 5.833], [0.371, 0.977, 8.648], [4.186, 2.609, 11.525], [2.082, 0.175, 10.36], [2.702, 7.331, 5.509], [9.688, 4.899, 7.495], [8.979, 2.593, 8.468], [5.714, 4.137, 5.416], [3.934, 4.21, 11.724], [6.438, 4.766, 15.005], [8.223, 4.896, 9.734], [9.943, 1.676, 7.517], [2.136, 5.621, 10.537], [5.21, 1.019, 7.798], [4.386, 10.278, 11.787], [9.967, 0.884, 22.776], [1.445, 0.151, 12.825], [7.388, 10.011, 13.964], [1.218, 3.278, 20.76], [2.97, 4.695, 21.241], [1.218, 2.032, 22.348], [8.224, 7.277, 22.351], [9.958, 6.1, 16.875], [6.47, 4.696, 21.241], [8.158, 3.439, 18.466], [5.378, 9.516, 16.744], [8.261, 8.422, 18.502], [9.847, 4.503, 19.175], [1.853, 0.443, 14.94], [6.499, 7.338, 18.372], [8.229, 8.526, 20.769], [6.435, 4.581, 18.969], [1.219, 5.805, 20.961], [9.97, 9.941, 21.254], [1.221, 8.527, 20.768], [1.051, 3.531, 18.593], [7.461, 2.153, 16.656], [9.974, 8.573, 22.73], [2.969, 8.575, 22.724], [8.219, 2.03, 22.346], [2.967, 3.327, 22.716], [2.721, 8.718, 12.071], [6.318, 5.686, 16.739], [9.968, 3.326, 22.721], [4.718, 0.557, 20.957], [8.187, 7.415, 16.486], [1.036, 4.848, 17.09], [6.553, 9.851, 19.129], [0.26, 6.838, 15.101], [4.776, 8.489, 18.559], [1.189, 7.944, 13.793], [4.721, 5.809, 20.953], [9.914, 7.328, 18.37], [6.467, 3.326, 22.712], [5.628, 7.195, 15.401], [2.967, 9.943, 21.25], [6.266, 0.79, 17.584], [2.974, 6.132, 22.769], [3.076, 1.776, 15.13], [8.221, 0.553, 20.962], [9.854, 9.997, 19.139], [0.746, 0.094, 16.58], [1.943, 1.784, 18.443], [2.969, 0.887, 22.772], [3.028, 9.724, 19.063], [1.217, 0.555, 20.963], [4.716, 3.283, 20.758], [6.469, 9.944, 21.25], [6.756, 2.012, 19.084], [6.471, 6.133, 22.768], [4.171, 6.702, 12.08], [8.225, 3.277, 20.76], [8.222, 5.806, 20.957], [6.986, 8.681, 15.569], [4.758, 3.399, 18.659], [4.718, 2.033, 22.342], [4.722, 7.279, 22.348], [9.97, 6.131, 22.774], [9.971, 4.692, 21.246], [4.659, 4.566, 17.024], [1.221, 7.278, 22.352], [3.735, 7.294, 17.55], [6.472, 8.575, 22.721], [2.944, 4.336, 19.105], [4.72, 8.531, 20.765], [6.467, 0.886, 22.77], [1.271, 0.007, 18.528], [2.516, 9.035, 14.861], [3.968, 8.206, 15.899], [1.272, 2.901, 11.352], [9.773, 2.177, 18.038], [8.026, 9.963, 16.95], [9.232, 1.122, 16.121], [4.618, 1.84, 17.473], [2.994, 5.602, 17.502], [6.152, 6.04, 13.442], [8.303, 4.878, 17.009], [9.267, 6.531, 13.381], [4.309, 2.927, 15.849], [8.623, 0.899, 19.218], [10.119, 9.111, 13.512]]}, "structure_after_r2SCAN": {"cell_angstrom": [10.5, 10.5, 28.0], "elements": "O O O Si O O Si O O Si Si Si O O Si Si O Si O Si O Si Si Si O O Si O Si O O O Si Si O O Si O O Si O O Si O O O O O O O O O O Si O Si Si O O Si O O O O O O O O Si O O O O O O O Hf Hf Hf Hf Hf Hf O Hf O Hf O O O O Hf O Hf O O O Hf O O Hf O O O O O O Hf Hf O O O O Hf Hf O O O O O O O O O O Hf O O O O O Hf Hf Hf Hf O Hf O Hf O O O O O Hf O Li Li O O Dy O Li Dy O Li Li Li O", "tags": "10010000100000111011110111110010001010000100001011110011000110000111010121122221211111121222112222112211111121212121211121222121221122221212122111111111111111", "positions_angstrom": [[10.07, 1.4, 13.86], [1.394, 6.51, 7.481], [8.62, 4.161, 5.224], [0.582, 6.22, 10.911], [8.257, 10.079, 8.764], [5.277, 7.773, 5.696], [3.845, 8.242, 6.264], [9.301, 0.424, 6.662], [4.858, 8.362, 10.166], [4.896, 7.31, 8.974], [1.675, 0.043, 8.85], [8.517, 4.153, 8.352], [9.757, 8.275, 7.395], [2.667, 0.768, 7.812], [8.33, 10.198, 10.405], [6.981, 2.257, 11.023], [5.749, 2.604, 12.026], [6.628, 7.547, 6.55], [4.52, 5.854, 9.623], [2.823, 0.073, 11.803], [4.061, 2.219, 9.96], [7.313, 8.916, 12.773], [4.367, 3.67, 6.267], [4.387, 8.594, 11.718], [9.687, 0.299, 11.17], [10.305, 4.799, 11.204], [8.678, 4.584, 11.254], [0.456, 6.996, 12.305], [2.022, 5.938, 6.099], [6.277, 7.185, 8.116], [8.012, 8.864, 11.298], [3.202, 4.806, 6.132], [3.911, 0.792, 6.802], [8.727, 9.536, 7.313], [6.526, 2.702, 9.532], [3.847, 7.892, 7.868], [10.233, 0.258, 12.687], [3.892, 2.138, 5.844], [4.679, 3.568, 7.856], [0.535, 7.675, 8.202], [0.061, 2.708, 6.393], [8.327, 3.002, 11.5], [7.195, 4.681, 5.894], [7.486, 8.92, 6.482], [1.434, 8.998, 8.446], [0.747, 5.16, 5.382], [7.737, 7.706, 13.778], [3.81, 9.864, 6.021], [0.029, 7.066, 9.638], [7.169, 0.679, 10.921], [5.753, 8.434, 12.622], [3.113, 1.768, 12.263], [7.202, 4.192, 7.432], [10.064, 4.243, 6.044], [7.96, 5.464, 12.364], [3.637, 5.66, 10.973], [5.148, 2.332, 8.784], [7.341, 6.294, 5.833], [0.371, 0.977, 8.648], [4.214, 2.649, 11.501], [2.14, 0.115, 10.349], [2.702, 7.331, 5.509], [9.688, 4.899, 7.495], [8.979, 2.593, 8.468], [5.714, 4.137, 5.416], [3.755, 4.211, 11.72], [5.726, 4.994, 14.998], [8.22, 4.91, 9.732], [9.943, 1.676, 7.517], [2.105, 5.834, 10.578], [5.21, 1.019, 7.798], [4.429, 10.302, 11.675], [9.502, 1.256, 22.519], [1.39, 0.309, 12.738], [7.309, 10.168, 13.832], [0.753, 3.65, 20.503], [2.505, 5.067, 20.984], [0.753, 2.404, 22.091], [7.758, 7.649, 22.094], [9.53, 6.436, 16.894], [6.005, 5.068, 20.984], [7.65, 3.846, 18.121], [5.038, 9.852, 16.486], [8.038, 8.844, 18.323], [9.364, 4.881, 18.868], [1.526, 0.825, 14.827], [6.269, 7.814, 17.974], [7.764, 8.898, 20.512], [5.84, 4.932, 18.624], [0.754, 6.177, 20.704], [9.505, 10.313, 20.997], [0.756, 8.899, 20.511], [0.589, 3.851, 18.361], [7.106, 2.603, 16.418], [9.508, 8.945, 22.474], [2.504, 8.947, 22.467], [7.754, 2.402, 22.089], [2.502, 3.7, 22.459], [2.778, 8.805, 12.239], [5.47, 6.033, 16.687], [9.503, 3.698, 22.464], [4.253, 0.929, 20.7], [8.354, 8.114, 16.364], [0.653, 5.177, 16.917], [6.056, 10.246, 18.89], [0.043, 7.08, 15.09], [4.471, 8.901, 18.287], [1.024, 8.174, 13.855], [4.256, 6.181, 20.696], [9.509, 7.565, 18.488], [6.002, 3.698, 22.455], [5.484, 7.506, 15.196], [2.502, 10.315, 20.993], [5.89, 1.171, 17.269], [2.509, 6.504, 22.512], [2.271, 2.531, 14.784], [7.756, 0.925, 20.705], [9.438, 10.384, 18.888], [0.347, 0.505, 16.399], [1.654, 2.147, 18.254], [2.504, 1.259, 22.515], [2.611, 9.991, 18.718], [0.752, 0.927, 20.706], [4.251, 3.655, 20.501], [6.004, 10.316, 20.993], [6.208, 2.421, 18.789], [6.006, 6.505, 22.512], [4.193, 6.718, 12.073], [7.76, 3.65, 20.503], [7.756, 6.178, 20.7], [6.835, 8.962, 15.473], [4.189, 3.592, 18.396], [4.252, 2.405, 22.085], [4.257, 7.651, 22.091], [9.505, 6.503, 22.517], [9.506, 5.065, 20.989], [3.95, 4.784, 16.819], [0.756, 7.65, 22.095], [3.779, 7.384, 17.268], [6.007, 8.947, 22.464], [2.462, 4.69, 18.915], [4.255, 8.903, 20.508], [6.002, 1.258, 22.513], [0.89, 0.392, 18.322], [2.256, 9.434, 14.905], [3.84, 8.582, 15.605], [1.96, 3.19, 13.25], [9.357, 2.554, 17.792], [7.631, 10.481, 16.764], [8.863, 1.504, 15.844], [4.192, 2.118, 17.026], [2.496, 5.901, 17.332], [6.058, 6.176, 13.387], [7.747, 5.43, 16.816], [9.221, 6.616, 13.392], [3.827, 3.371, 15.515], [8.223, 1.328, 18.944], [9.99, 9.35, 13.436]]}, "notes_on_the_results": {"known_limit": "Where our DFT code holds a lanthanide's 4f shell in the core, it uses pslibrary's PAW files with an added f projector. That projector was set by agreement with VASP, so a repeat in VASP isn't wholly independent. "}, "run_times": ["melt and quench of 2 cells with the learned potential PET-MAD, 64 runs (158 atoms): 2,567 to 4,824 s each on 4 vCPUs (AMD EPYC, Intel Xeon).", "r²SCAN relaxation in our DFT code, 128 runs (158 atoms): 110 to 700 s each on 16 vCPUs (AMD EPYC, Intel Xeon).", "HSE06 single point in our DFT code, 4 runs (158 atoms): 462 to 659 s each on 16 vCPUs (AMD EPYC)."]}